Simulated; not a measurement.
{"formula": "Pb3Pa2Se8", "space_group": "C2/m", "property": "refractive index and optical absorption", "method": {"name": "r²SCAN with spin–orbit coupling, by independent particles, with the shift that would give HSE06's gap without the coupling, and without excitons, local fields or phonons", "program": "dft", "known_error": "In our tests it missed 15 measured gaps of compounds of Tl, Pb or Bi by 0.4 eV on average, mostly too low, and eight refractive indices were 4% too high."}, "notes": ["Each transition is smeared by 0.1 eV, which limits how well an onset is placed.", "The remaining notes are on the crystal's structure and ground state.", "Few compounds of Pa have been made, so a missing competing phase is likelier than usual.", "The ground state's two gaps alone don't show whether spin–orbit coupling has inverted the bands.", "Without spin–orbit coupling, the gap in r²SCAN+rVV10 of a compound of Pb, Bi or Po can be far wider than the real one, as it is in PbTe and Bi₂Te₃.", "With spin–orbit coupling a gap in r²SCAN+rVV10 is usually too narrow, unless the bands are inverted, so it needn't be nearer the real one than the gap without."], "caution": "Some of these results are doubtful; see the notes after them.", "structure": {"cell": {"a": 14.749, "b": 8.49, "c": 6.87, "beta": 108.21}, "sites": [["Pb", "2a", 0, 0, 0], ["Pb", "4h", 0, 0.2583, 0.5], ["Pa", "4i", 0.2555, 0, 0.5187], ["Se", "4i", 0.1368, 0, 0.7471], ["Se", "4i", 0.3638, 0, 0.27], ["Se", "8j", 0.1432, 0.2379, 0.2623]], "relaxed_in": "r²SCAN+rVV10", "starting_structure": "a calculated one from the Alexandria database"}, "values": {"refractive_index_at_long_wavelengths": 2.96, "electronic_permittivity": 8.75, "refractive_index_at_589_nm": 3.51, "refractive_index_at_589_nm_by_polarisation": {"nearly perpendicular to the ab plane": 3.02, "along b": 3.5, "at 8° from a": 3.94}, "birefringence_at_long_wavelengths": 0.548, "birefringence_at_589_nm": 0.916, "abbe_number": null, "onset_of_direct_absorption_at_1_per_μm_eV": 1.78, "onset_above_band_gap_eV": 0.51, "onset_of_direct_absorption_at_10_per_μm_eV": 2.38, "direct_absorption_at_589_nm_per_μm": 4.4, "efficiency_of_an_ideal_solar_cell_0.5_μm_thick_by_direct_absorption_percent": 19.4}, "ground_state": {"method": "r²SCAN+rVV10", "program": "dft", "energy_above_hull_meV_per_atom": 74, "magnetic_order": "none"}, "notes_on_the_results": {"notes": ["Every transition is moved up by 0.69 eV, which without the coupling would make the least direct gap 1.63 eV, as in HSE06. The coupling narrows r²SCAN's least direct gap by 0.27 eV, to 0.67 eV, which the shift makes 1.36 eV. It narrows r²SCAN's band gap by 0.26 eV, and the same change turns the 1.53 eV in HSE06 into 1.28 eV.", "Direct absorption that is under 1 per μm, but can still matter in a thick piece, begins at the least direct gap of 1.36 eV.", "The polarisations' onsets lie close together: their spread, from where one reaches 1 per μm to where all do, is 0.04 eV.", "Up to 8 eV, the mean ε₂, smoothed by 0.1 eV, has a peak of 12 at 4.6 eV.", "Light of 589 nm lies above the direct gap, so the index there is the real part of a complex one, which we haven't tested and which can change fast with the wavelength. The mean index rises by 0.3042 from 656 to 486 nm, for an Abbe number of 8.2, which doesn't count, since the crystal absorbs at or near those wavelengths.", "Sunlight (AM1.5G) offers 36.5 mA/cm² above the band gap of 1.28 eV, of which a film 500 nm thick on a mirror, with no reflection at its front, absorbs 21.8 by direct transitions. With only the radiative loss of a perfect absorber with that gap, a film's efficiency would be 19.4%. That is as uncertain as the absorption near the edge.", "Without the coupling, by the same functional and shift, absorption would reach 1 per μm at 2.01 eV, which is 0.48 eV above its band gap of 1.53 eV; at 589 nm the absorption would be 1.9 per μm and the index 3.43; a film's efficiency would be 17.6%.", "The shift exceeds the unshifted direct gap with the coupling, so the strength of the absorption near the edge is uncertain. r²SCAN misplaces the f levels of Pa, so the transitions from or to them are unreliable."]}, "run_times": {"this_property": ["r²SCAN single point (13 atoms, 24 k-points): 9 s on 4 vCPUs (AMD EPYC).", "r²SCAN single point (13 atoms, 120 k-points): 6 s on 16 vCPUs (AMD EPYC).", "r²SCAN single point with band energies (13 atoms, 60 k-points, bands at 111 k-points): 16 s on 16 vCPUs (AMD EPYC).", "r²SCAN single point with band energies (13 atoms, 60 k-points, bands at 10 k-points): 17 s on 4 vCPUs (AMD EPYC).", "HSE06 single point with band energies (13 atoms, 48 k-points, bands at 5 k-points): 5.3 min on 32 vCPUs (Intel Xeon).", "r²SCAN+SOC single point with band energies (13 atoms, 48 k-points, with a search for the band edges over many further k-points): 32 s on 16 vCPUs (Intel Xeon).", "r²SCAN+SOC ground state and band symmetries (13 atoms, 4×4×4 k-mesh): 4.5 min on 16 vCPUs (Intel Xeon).", "r²SCAN+SOC single point with independent-particle optics (13 atoms, 64 k-points, 512-point k-mesh for the optics, 192 empty bands): 44 min on 32 vCPUs (Intel Xeon).", "r²SCAN single point with independent-particle optics (13 atoms, 64 k-points, 512-point k-mesh for the optics, 194 bands): 99 s on 16 vCPUs (Intel Xeon).", "r²SCAN single point with independent-particle optics (13 atoms, 105 k-points, 194 bands, k·p interpolation between the k-points): 5.5 min on 4 vCPUs (Intel Xeon).", "Together these used 28 vCPU-hours."]}}